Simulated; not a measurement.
{"formula": "LaAu2Sn3", "space_group": "C2/m", "property": "optical response and colour of a metal", "method": {"name": "r²SCAN", "program": "dft", "known_error": "In our tests on 21 metals, its reflectance near 633 nm missed the measured one by 4 percentage points in the median, but by 19 to 28 in copper, TiN and AuAl₂, and in an earlier test by 38 in VN."}, "notes": ["The spectrum is that of independent particles, without local fields or spin–orbit coupling. The free electrons' damping isn't calculated, but taken as 0.1 eV. The transitions between bands are smeared by 0.1 eV, and their lifetimes, which would smooth peaks and dips, are left out.", "A reflectance is a flat surface's at normal incidence, and the colour is that of its mirror reflection in daylight. They and ε are means over polarisations. The film is free-standing and has that mean ε, and the sunlight is AM1.5G. The sphere is far smaller than the wavelength, and a value for a range is a mean over photon energy.", "r²SCAN puts the filled d bands of Au too high, so any transitions from them begin too low, in a true metal by some tenths of an eV. r²SCAN misplaces the f levels of La, so the transitions from or to them are unreliable.", "The lowest plasmon is taken as the first energy at which ε₁ rises through zero with an ε₂ under 2, or under 5 if that zero is sharp. The strongest peak of energy loss can lie far higher. Over 8 eV ε₁ often grazes zero, so the plasmon can be many eV wide, and another zero could have counted. Its energy hasn't been tested against measurement.", "The remaining notes are on the crystal's structure and ground state.", "r²SCAN puts grey tin, the reference for Sn, about 0.1 eV per atom too far below white tin, the metal (against the real difference in Mehl et al., arXiv:2010.07168). So a metal's formation energy can be about 0.1 eV too high for each Sn atom, as our fit to measured intermetallics also finds, with a wide scatter. That changes its energy above the hull only where elemental Sn is a competing phase."], "values": {"unscreened_plasma_energy_of_free_electrons_eV": 2.91, "least_unscreened_plasma_energy_over_polarisations_eV": 2.4, "polarisation_of_plasmon_and_onset": "in the direction in which the crystal conducts best", "lowest_plasmon_eV": 12.59, "interband_onset_eV": null, "reflectance_percent": {"450 nm": 58, "550 nm": 60, "633 nm": 62, "650 nm": 63}, "permittivity_at_633_nm": {"ε1": -6.7, "ε2": 24}, "interband_ε2": {"0.5 eV": 79, "0.75 eV": 53, "1 eV": 45, "1.25 eV": 43, "1.5 eV": 37, "2 eV": 23, "3 eV": 15, "5 eV": 6.0}, "plasmonic_quality_−ε1/ε2_at_633_nm": 0.28, "colour_CIELAB": {"L*": 82, "a*": 1, "b*": 2, "C*": 2}, "sunlight_absorbed_by_an_opaque_piece_percent": 37, "daylight_through_a_10_nm_film_percent": 20, "width_of_hyperbolic_range_eV": 0.0, "absorption_of_a_small_sphere_in_water_um2_per_um3": {"400 to 700 nm": 14, "700 to 1350 nm": 3.8}, "mean_interband_ε2_from_800_to_2500_nm": 48}, "structure": {"cell": {"a": 16.054, "b": 4.859, "c": 9.046, "beta": 120.67}, "sites": [["La", "4i", 0.1372, 0, 0.1784], ["Au", "4i", 0.1862, 0, 0.6114], ["Au", "4i", 0.4807, 0, 0.1386], ["Sn", "4i", 0.0343, 0, 0.6959], ["Sn", "4i", 0.281, 0, 0.9637], ["Sn", "4i", 0.3506, 0, 0.5489]], "relaxed_in": "r²SCAN", "starting_structure": "a calculated one from the Alexandria database"}, "ground_state": {"method": "r²SCAN", "program": "dft", "energy_above_hull_meV_per_atom": 61, "magnetic_order": "none"}, "notes_on_the_results": {"notes": ["The free electrons' plasma energy is 2.91 eV (3.2 along b, 3.1 at 12° from a and 2.4 at 19° from c). The plasmon is given for light polarised in the direction in which the crystal conducts best. With the transitions between bands, the lowest plasmon lies at 12.59 eV, where that polarisation's ε₁ rises through zero and ε₂, with the free electrons' part, is 0.83.", "For light polarised in the direction in which the crystal conducts best, the ε₂ of the transitions between bands is already over 1 at 0.3 eV, the lowest energy that is looked at, so no onset is given. A clear window, in which it stays under 1 just above the plasmon, is looked for only where the plasmon lies under 5 eV.", "At 633 nm, by axis, ε is −15 + 27i nearly perpendicular to the bc plane, −7.5 + 23i along b and 2.3 + 23i at 3° from c. Depending on the polarisation, the reflectance runs from 54 to 70%, a contrast of 16 points.", "The absorption of a small sphere of it in water has no strong, clear peak between 0.5 and 5 eV, but rises to 90 μm² per μm³ by 5 eV. The sphere's plasmon needs ε₁ near −3.5 and a small ε₂.", "From 0.3 eV, the lowest energy that is looked at, to 2.27 eV, ε₁ is negative for one polarisation and positive for another, and that is the widest of several such stretches. But to count as hyperbolic it has to be larger in size than ε₂ in both, and no such range is 0.05 eV wide. Within that stretch it comes nearest at 0.76 eV, where ε is −25 + 55i along b and 20 + 47i perpendicular to the ab plane."]}, "run_times": {"this_property": ["r²SCAN single point with independent-particle optics (12 atoms, 225 k-points, 201 bands, k·p interpolation between the k-points): 81 s on 16 vCPUs (AMD EPYC)."]}}